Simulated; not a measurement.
{"film": "hydrogenated amorphous silicon, with 10% H", "gas": "NH₃", "method": "Plane-wave PAW DFT in VASP 6.6.1, at Γ, in fixed periodic cells with one neutral molecule or atom of the gas. The learned potential PET-MAD-S 1.6, with D3, proposed the sites and paths, and chose the optimiser's steps. Any structure here was then relaxed on r²SCAN+rVV10's own forces, with a cutoff of 400 eV and VASP's standard PAW datasets for most non-metals. Those settings also gave the vibrations, and leave multiple bonds such as N₂'s about 1% too long. Energies are single points at those structures, with more accurate datasets and a cutoff of 600 eV, in r²SCAN+rVV10, rev-vdW-DF2, PBE0-D3(BJ) and r²SCAN. The last lacks long-range dispersion, and any of them may prefer another site or path than the first's. Spin is assumed to be absent. Energies have no zero-point or thermal term, unless they say so.", "cells": "The film is modelled by 6 periodic cells, with no surface, which were chosen from 20 for a low energy, a wide gap and few dangling bonds. First learned NEP potentials quenched them from the melt at a median of about 20 K/ps and a chosen density, with springs against gas molecules, and the learned PET-MAD-S 1.6 annealed those. r²SCAN, in an earlier build of our DFT code, then aged each by keeping whichever of over 100 local disturbances lowered it, and r²SCAN+rVV10 relaxed it to zero stress. This case tried 5 of them, with their atoms relaxed again in VASP.", "check_against_measurements": "This case has no verdict of its own. r²SCAN+rVV10's medians, with zero-point energy, were compared with measurements by marks that were set beforehand. Plain, melt-quenched amorphous SiO₂ passes, against silica glass. For He, Ne, H₂, O₂, Ar and N₂ the barriers to diffusion are off by 0.11 eV (14%) on average, and the permeabilities, at 200 to 1,000 °C, by a factor of 5. With Kr too, the permeabilities' activation energies are off by 0.16 eV (19%). Ar's barriers are too high, and O₂'s and N₂'s too low. SiO₂ of ordinary density that was built by bond switching is too open: its permeabilities are about 30 times too high, and their activation energies just miss their mark of 25%. A looser set of four barriers to diffusion, whose real films may differ from these cells, is off by 44%, and misses its mark of 35%. He's in amorphous ZrSiO₄ is within 1%, and water's is too low by under 10% in SiO₂ and by about a quarter in porous SiCOH, but H₂'s in hydrogenated carbon is six times too high. Against membranes that probably have pores or defects, with no mark, the activation energies of He and H₂ in SiC:H are six to eight times too high, and in the most methylated SiCOH, He's is about 20% too high and CO₂'s a third of the measured one. So a deposited film may pass a gas far more easily than these cells do.", "known_errors": "These are of the barrier to permeation in r²SCAN+rVV10, with percentages of the values' mean size. A case's cells scatter by 0.42 eV (37%) on average, as a standard deviation, so a median of five is itself rough. In cells of 22 films, nearly all of light elements, eight k-points or single points in a second code (our DFT code) each moved it by under 0.01 eV (under 1%) on average. Relaxing at the final settings moved it by 0.02 eV (1%), mostly through one cell that fell by a fifth. In the learned potential, eight copies of the cell with one molecule lowered it by 0.04 eV (3%) on average, and by up to 0.12 eV, in the 20 that converged. A harder search from another seed gave the same value, to 0.03 eV, in 24 of 28 cells, a lower one in two, a higher one in one, and no path in one. ", "film_alone": {"atoms_in_a_cell": {"H": 12, "Si": 108}, "density_g_per_cm3": 2.16, "median_gap_at_Γ_eV": {"r²SCAN+rVV10": 1.17, "rev-vdW-DF2": 1.01, "PBE0-D3(BJ)": 2.23, "r²SCAN": 1.18}}, "definitions": "A cell's path is the lowest that was found on which the gas can go on without end, in any one direction, through the periodic film. A window is a narrow place between two voids, and a top is a maximum of the energy along a path. The barrier to permeation is the highest top's energy minus the free gas's, and is negative where the whole path lies below that. The barrier to diffusion is that top's energy minus the cell's lowest site's, for a gas that has come to equilibrium among the sites. The gas has to stay whole, with no new covalent bond, though it may bind to a metal's ion, and H₂O, NH₃, HF and H₂ to any cation. Nothing here includes pinholes, cracks, grain boundaries, pores wider than a cell or transport after a reaction, any of which can carry far more in a real film. The potential searched the windows, dropping any hop in which the gas reacts, and it alone shows that a path joins up. DFT converged those of its tops that could be the highest, and their rivals, and then relaxed to both sides of the highest. A ring is a loop of the film's bonds at that top. The gas is followed in straight lines from the top to the minima on both sides, and may cross the smallest ring well before or after the top, which counts only if that ring is still whole. A larger ring is also named if one was found around the gas at the top. A top's lowest vibration is taken for the one along the path, and is left out. The gas's vibrations are harmonic, with the film held. One whose force constant is negative or under 0.05 eV/Å² is listed as soft, and is raised to that wherever it's used. The film's strain energy is that of its atoms as they stand, with the gas taken away, minus the relaxed film's. Two of the film's atoms count as bonded up to 0.33 Å beyond their covalent radii's sum, but not a metal to a metal, Si or Ge, nor two cations that only share an edge. A bond is listed as broken or made only if their distance also changes by more than 0.5 Å.", "cells_with_a_value": 5, "doubts": ["Some of these results are doubtful; see the notes after them."], "median_barrier_to_permeation_eV": {"r²SCAN+rVV10": 2.62, "rev-vdW-DF2": 2.5, "PBE0-D3(BJ)": 2.54, "r²SCAN": 2.87}, "methods_with_dispersion_agree_on_that": {"on_the_sign": true, "spread_eV": 0.12, "as_a_percent_of_r²SCAN+rVV10's": 5}, "median_barrier_to_diffusion_eV": {"r²SCAN+rVV10": 3.86, "rev-vdW-DF2": 3.53, "PBE0-D3(BJ)": 4.0, "r²SCAN": 3.9}, "r²SCAN+rVV10's_medians_with_the_gas's_zero-point_energy_eV": {"permeation": 2.71, "diffusion": 3.83}, "rough_permeability": {"about": "By transition-state theory at each cell's highest top alone: (kT/h) × (q_top/q_gas) × exp(−E/kT) × L²/(3V) ÷ RT. E is the barrier to permeation with no zero-point energy, L the path's repeat and V the cell's volume. q_top is the partition function of the gas's vibrations there, less the lowest, and q_gas the free ideal gas's in a unit volume, both from the bottoms of their wells. Every method takes r²SCAN+rVV10's vibrations. For a dilute gas, the flux through a film is this times the difference in pressure, divided by the thickness. It leaves out other paths and tops, tunnelling, the film's own motion and any change in the film on heating. It's therefore uncertain by a power of ten at best, and by many where the barrier is high, the film is cold or the cells differ. At 25 °C the median cell's lowest site would be half full at about 1e-5 Pa, above which the gas isn't dilute and this may not hold.", "median_log10_of_mol_per_m_s_Pa": {"25 °C": {"r²SCAN+rVV10": -61.3, "rev-vdW-DF2": -59.2, "PBE0-D3(BJ)": -59.9, "r²SCAN": -65.4}, "200 °C": {"r²SCAN+rVV10": -44.5, "rev-vdW-DF2": -43.2, "PBE0-D3(BJ)": -43.6, "r²SCAN": -47.1}, "400 °C": {"r²SCAN+rVV10": -35.9, "rev-vdW-DF2": -35.0, "PBE0-D3(BJ)": -35.3, "r²SCAN": -37.8}}, "r²SCAN+rVV10's_in_each_cell": {"25 °C": [-87.1, -43.0, -61.3, -35.4, -73.5], "200 °C": [-60.8, -32.8, -44.5, -28.2, -52.3], "400 °C": [-47.4, -27.6, -35.9, -24.5, -41.5]}}, "by_cell": {"cell 1": {"search": "The potential tried 70 windows and relaxed 171 hops among 149 sites, in 92,352 force calls. The path repeats after 13.4 Å. DFT was run at 2 of its 26 tops, and at 14 of rival paths. It found a dip beside the highest, and so searched on beyond that.", "highest_top": {"energy_above_the_free_gas_eV": {"r²SCAN+rVV10": 4.15, "rev-vdW-DF2": 3.68, "PBE0-D3(BJ)": 4.15, "r²SCAN": 4.43}, "r²SCAN+rVV10": {"it_is": "the highest of a few structures that were relaxed across the path, as no saddle converged near the proposed one", "zero-point_energy_above_the_free_gas's_eV": 0.09, "gas's_wavenumbers_per_cm": [170, 220, 490, 740, 790, 1320, 1520, 1550, 3030, 3270, 3360], "gas's_bonds_Å": [1.029, 1.033, 1.045], "nearest_contacts_Å": "N···Si 1.89, H···Si 2.56, H···Si 2.70, H···Si 2.75, H···Si 2.90, H···Si 2.91", "gas's_Bader_charge": -0.11, "from_its_centre_to_the_untouched_film's_nearest_atom_Å": 1.01, "film's_largest_move_Å": "Si 2.63", "film's_strain_energy_eV": 5.65, "part_of_that_which_stays_once_the_film_is_relaxed_without_the_gas_eV": 0.65, "film's_bonds_changed": {"broken": {"Si–Si": 6}, "made": {"Si–Si": 1}}, "gas's_atoms_from_its_centre_Å": "N 0.07 -0.02 -0.02; H -0.68 -0.65 -0.37; H -0.08 0.00 1.02; H -0.15 0.92 -0.39", "film's_atoms_within_4_Å_of_that_centre": "Si 1.81 -0.56 -0.48; Si 0.03 0.01 -3.16; Si -2.14 -0.65 2.40; Si -0.93 2.97 1.51; Si 3.10 1.38 -0.79; Si -2.71 -2.10 0.66; Si 2.75 -1.68 1.35; Si -0.63 -2.57 -2.56; Si -2.76 1.55 1.93; Si -0.20 -0.33 3.75; Si 2.17 -1.86 -2.48; Si 1.31 2.67 2.35"}}, "barrier_to_diffusion_eV": {"r²SCAN+rVV10": 5.31, "rev-vdW-DF2": 4.83, "PBE0-D3(BJ)": 5.5, "r²SCAN": 5.33}, "the_step_across_that_top_in_r²SCAN+rVV10": {"gas's_move_Å": 0.3, "film's_largest_move_Å": 2.0, "top_above_the_minima_on_its_two_sides,_at_the_relaxations'_settings_eV": [0.44, 1.24]}}, "cell 2": {"search": "The potential tried 70 windows and relaxed 130 hops among 131 sites, in 76,167 force calls. The path repeats after 13.0 Å. DFT was run at 4 of its 17 tops, and at 12 of rival paths.", "highest_top": {"energy_above_the_free_gas_eV": {"r²SCAN+rVV10": 1.55, "rev-vdW-DF2": 1.58, "PBE0-D3(BJ)": 1.33, "r²SCAN": 1.78}, "r²SCAN+rVV10": {"it_is": "the highest of a few structures that were relaxed across the path, as no saddle converged near the proposed one", "zero-point_energy_above_the_free_gas's_eV": 0.09, "gas's_wavenumbers_per_cm": [190, 240, 330, 370, 480, 1100, 1580, 1650, 3410, 3510, 3550], "gas's_bonds_Å": [1.014, 1.017, 1.018], "nearest_contacts_Å": "H···H 1.70, H···H 1.86, H···H 1.97, H···H 2.12, H···H 2.14, H···H 2.18", "gas's_Bader_charge": -0.07, "from_its_centre_to_the_untouched_film's_nearest_atom_Å": 1.72, "film's_largest_move_Å": "H 0.77", "film's_strain_energy_eV": 0.61, "film's_bonds_changed": "none", "gas's_atoms_from_its_centre_Å": "N 0.00 0.03 0.07; H 0.32 0.69 -0.63; H 0.62 -0.77 0.02; H -0.88 -0.28 -0.34", "film's_atoms_within_4_Å_of_that_centre": "H -1.23 0.76 -1.98; H 2.39 -0.40 -0.45; H 0.72 -1.16 2.13; H -1.16 2.22 -0.65; H 1.48 1.64 -1.44; Si 2.48 1.09 -0.47; Si -1.71 2.13 0.73; Si -2.07 -1.96 0.62; H 1.66 -1.05 -2.26; Si -1.38 -2.20 -1.69; H 1.74 -2.64 0.13; Si -0.43 -2.07 2.36; Si 2.12 1.79 1.74; Si -3.14 0.18 0.89; Si -0.16 2.30 2.42; Si -2.36 -0.10 -2.45; Si 0.69 -1.92 -2.98; H 0.87 3.69 -0.33"}}, "barrier_to_diffusion_eV": {"r²SCAN+rVV10": 1.7, "rev-vdW-DF2": 1.72, "PBE0-D3(BJ)": 1.58, "r²SCAN": 1.66}}, "cell 3": {"search": "The potential tried 70 windows and relaxed 109 hops among 165 sites, in 69,052 force calls. The path repeats after 13.2 Å. DFT was run at 3 of its 17 tops, and at 3 of rival paths.", "highest_top": {"energy_above_the_free_gas_eV": {"r²SCAN+rVV10": 2.62, "rev-vdW-DF2": 2.5, "PBE0-D3(BJ)": 2.54, "r²SCAN": 2.87}, "r²SCAN+rVV10": {"it_is": "a converged saddle", "zero-point_energy_above_the_free_gas's_eV": 0.08, "gas's_wavenumbers_per_cm": [250, 310, 370, 500, 590, 1040, 1530, 1560, 3290, 3430, 3450], "gas's_bonds_Å": [1.021, 1.023, 1.024], "nearest_contacts_Å": "H···H 1.79, H···Si 2.31, N···Si 2.35, H···Si 2.37, H···H 2.38, H···Si 2.51", "gas's_Bader_charge": -0.03, "from_its_centre_to_the_untouched_film's_nearest_atom_Å": 2.25, "film's_largest_move_Å": "H 4.37", "film's_strain_energy_eV": 1.74, "part_of_that_which_stays_once_the_film_is_relaxed_without_the_gas_eV": 0.79, "film's_bonds_changed": {"broken": {"Si–H": 1, "Si–Si": 1}, "made": {"Si–H": 1}}, "gas's_atoms_from_its_centre_Å": "N 0.04 0.05 0.02; H -0.51 0.31 -0.81; H 0.60 -0.78 -0.18; H -0.62 -0.19 0.76", "film's_atoms_within_4_Å_of_that_centre": "Si 2.04 1.27 -0.12; H -1.85 -0.74 -1.36; Si 1.42 0.77 2.12; Si -0.95 -2.01 -1.48; H -0.79 -2.71 -0.17; Si -2.57 1.32 -1.05; Si 1.67 0.79 -2.52; Si 1.19 -1.60 -2.48; Si -2.53 1.58 1.28; Si -0.59 2.06 2.49; Si 0.80 -1.38 3.23; Si -3.03 -0.49 2.20; Si -1.27 2.98 -2.01"}}, "barrier_to_diffusion_eV": {"r²SCAN+rVV10": 3.86, "rev-vdW-DF2": 3.53, "PBE0-D3(BJ)": 4.0, "r²SCAN": 3.9}, "the_step_across_that_top_in_r²SCAN+rVV10": {"gas's_move_Å": 4.4, "film's_largest_move_Å": 2.3, "smallest_ring_found_that_the_gas_passes_through": "Si₈", "larger_ring_found_around_the_gas_at_the_top": "Si₁₂", "top_above_the_minima_on_its_two_sides,_at_the_relaxations'_settings_eV": [2.83, 2.32]}}, "cell 4": {"search": "The potential tried 74 windows and relaxed 79 hops among 136 sites, in 57,676 force calls. The path repeats after 13.6 Å. DFT was run at 1 of its 5 tops, and at 0 of rival paths.", "highest_top": {"energy_above_the_free_gas_eV": {"r²SCAN+rVV10": 1.06, "rev-vdW-DF2": 1.05, "PBE0-D3(BJ)": 0.93, "r²SCAN": 1.3}, "r²SCAN+rVV10": {"it_is": "a converged saddle", "zero-point_energy_above_the_free_gas's_eV": 0.12, "gas's_wavenumbers_per_cm": [180, 290, 460, 700, 780, 1300, 1560, 1600, 3260, 3370, 3440], "gas's_bonds_Å": [1.026, 1.027, 1.03], "nearest_contacts_Å": "H···H 1.64, H···H 1.79, N···Si 1.93, H···H 2.06, H···H 2.13, H···Si 2.58", "gas's_Bader_charge": -0.04, "from_its_centre_to_the_untouched_film's_nearest_atom_Å": 0.81, "film's_largest_move_Å": "H 1.62", "film's_strain_energy_eV": 1.63, "film's_bonds_changed": "none", "gas's_atoms_from_its_centre_Å": "N -0.03 -0.02 0.06; H 0.39 -0.83 -0.41; H -0.71 0.38 -0.59; H 0.70 0.70 0.16", "film's_atoms_within_4_Å_of_that_centre": "Si -0.83 -0.70 1.67; H 1.21 -0.23 -1.88; H -0.78 -2.00 0.82; H 0.25 1.98 -1.62; H 0.91 -2.31 -0.91; Si -1.19 1.78 2.25; Si -0.14 3.19 -0.83; Si 0.70 2.95 1.41; Si 0.85 -1.49 3.14; Si 1.68 0.26 -3.19; H -2.48 0.72 -2.72; Si 0.30 -3.55 -1.47; Si 2.92 1.76 1.88"}}, "barrier_to_diffusion_eV": {"r²SCAN+rVV10": 2.22, "rev-vdW-DF2": 1.96, "PBE0-D3(BJ)": 2.39, "r²SCAN": 2.27}, "the_step_across_that_top_in_r²SCAN+rVV10": {"gas's_move_Å": 5.6, "film's_largest_move_Å": 0.2, "smallest_ring_found_that_the_gas_passes_through": "Si₁₃", "larger_ring_found_around_the_gas_at_the_top": "Si₁₆", "top_above_the_minima_on_its_two_sides,_at_the_relaxations'_settings_eV": [1.28, 1.17]}}, "cell 5": {"search": "The potential tried 70 windows and relaxed 162 hops among 166 sites, in 88,650 force calls. The path repeats after 13.5 Å. DFT was run at 3 of its 19 tops, and at 13 of rival paths.", "highest_top": {"energy_above_the_free_gas_eV": {"r²SCAN+rVV10": 3.33, "rev-vdW-DF2": 3.14, "PBE0-D3(BJ)": 3.12, "r²SCAN": 3.6}, "r²SCAN+rVV10": {"it_is": "a converged saddle", "zero-point_energy_above_the_free_gas's_eV": 0.1, "gas's_wavenumbers_per_cm": [310, 350, 380, 450, 700, 1110, 1530, 1560, 3290, 3400, 3470], "gas's_bonds_Å": [1.016, 1.018, 1.023], "nearest_contacts_Å": "H···H 1.62, H···Si 2.22, H···Si 2.31, H···Si 2.36, H···Si 2.41, H···Si 2.44", "gas's_Bader_charge": -0.11, "from_its_centre_to_the_untouched_film's_nearest_atom_Å": 1.32, "film's_largest_move_Å": "H 1.03", "film's_strain_energy_eV": 1.2, "film's_bonds_changed": "none", "gas's_atoms_from_its_centre_Å": "N 0.05 -0.03 -0.03; H -0.77 -0.61 -0.16; H 0.23 0.06 0.97; H -0.22 0.91 -0.34", "film's_atoms_within_4_Å_of_that_centre": "H 0.93 1.45 1.41; Si 1.27 -0.76 -2.02; Si -1.12 -1.05 -2.31; Si 2.21 1.58 0.60; Si -0.35 -2.42 1.37; Si 2.74 -0.67 -0.16; Si -1.81 -0.69 2.08; Si -2.58 1.07 0.72; Si 0.86 2.94 -0.90; Si -1.42 2.87 -0.31; Si -0.90 -3.00 -0.88; Si -3.16 0.01 -1.27; Si 2.15 -2.28 1.50"}}, "barrier_to_diffusion_eV": {"r²SCAN+rVV10": 4.6, "rev-vdW-DF2": 4.32, "PBE0-D3(BJ)": 4.38, "r²SCAN": 4.6}, "the_step_across_that_top_in_r²SCAN+rVV10": {"gas's_move_Å": 2.4, "film's_largest_move_Å": 2.2, "smallest_ring_found_that_the_gas_passes_through": "Si₈", "larger_ring_found_around_the_gas_at_the_top": "Si₁₀", "top_above_the_minima_on_its_two_sides,_at_the_relaxations'_settings_eV": [1.27, 0.56]}}}, "notes_on_the_results": {"doubts": ["The gas broke up or bonded to the film in r²SCAN+rVV10's runs at 1 of 65 sites and tops. Those runs are left out. Many starts force it into tight places, so that share isn't a likelihood. Such a reaction could hold it more tightly, or carry it through in another form. A path also has to go round any hop in which it reacts, which can make the barrier far higher.", "Across cell 1's highest top the gas's centre moves only 0.3 Å, so there it only turns or shifts, and a lower path may avoid that.", "In r²SCAN+rVV10 the gas stops in a dip beside cell 1's highest top, and the top beyond that dip wasn't found, so the value is only a lower bound for that path.", "The search in cell 1 stopped at its limit, so a lower path is more likely to have been missed there.", "The relaxations from the two sides of cell 2's highest top ended in about the same place, so DFT hasn't shown what it joins.", "The search in cell 2 stopped at its limit, so a lower path is more likely to have been missed there.", "At cell 3's highest top, r²SCAN+rVV10's gap is only 0.27 eV, so another electronic state may be lower.", "The search in cell 3 stopped at its limit, so a lower path is more likely to have been missed there.", "At cell 3's lowest site, the film has settled 0.30 eV below its first form, even with the gas taken out, so that energy counts from the settled film.", "The search in cell 5 stopped at its limit, so a lower path is more likely to have been missed there."]}, "run_times": ["r²SCAN+rVV10 relaxation and vibrations of the free gas, in VASP (4 atoms): 650 s on 16 vCPUs (Intel Xeon).", "single points in r²SCAN+rVV10, then rev-vdW-DF2, then r²SCAN, then PBE0-D3(BJ), in VASP, 17 runs (4 to 124 atoms): 165 to 3,772 s each on 16 vCPUs (AMD EPYC, Intel Xeon).", "r²SCAN+rVV10 relaxation of the film alone, in VASP, 13 runs (120 atoms): 241 to 1,939 s each on 16 vCPUs (AMD EPYC, Intel Xeon).", "the search for sites and paths with the learned potential PET-MAD-S 1.6, 5 runs (124 atoms): 5,101 to 12,627 s each on 16 vCPUs (AMD EPYC, Intel Xeon).", "r²SCAN+rVV10 relaxation of the gas at a site, in VASP, 10 runs (124 atoms): 309 to 878 s each on 16 vCPUs (AMD EPYC, Intel Xeon).", "r²SCAN+rVV10 search for the saddle at a top, in VASP, 57 runs (124 atoms): 503 to 6,373 s each on 16 vCPUs (AMD EPYC, Intel Xeon).", "r²SCAN+rVV10 relaxations from both sides of the highest top, in VASP, 5 runs (124 atoms): 1,588 to 6,542 s each on 16 vCPUs (AMD EPYC).", "single points in r²SCAN+rVV10, in VASP, 10 runs (120 atoms): 388 to 801 s each on 16 vCPUs (AMD EPYC, Intel Xeon).", "r²SCAN+rVV10 vibrations of the gas in the held film, in VASP, 10 runs (124 atoms): 1,527 to 3,080 s each on 16 vCPUs (AMD EPYC, Intel Xeon)."]}